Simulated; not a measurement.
{"formula": "Pd8BBi2", "space_group": "C2/m", "property": "Bader charges", "method": {"name": "r²SCAN, with Bader's analysis of the density", "program": "our DFT code", "known_error": "In our tests on over 100 crystals, our DFT code's and VASP's mean charges of an element differed by 0.01 e in the median, and by about 0.3 e at most, in perchlorates, where our DFT code's match a calculation with all the electrons."}, "notes": ["Sites are numbered by element in the order of the structure's list, and are given only where an element's atoms differ by 0.05 e or more.", "A Bader charge is not an oxidation state: in a salt it's usually smaller, and in an alloy it also counts how the atoms share the space.", "Our own script averages the atoms' charges, and gives any maximum of the density on a bond between two like atoms of a non-metal or metalloid to those atoms.", "Electrons between the atoms, as in an electride, count as an atom's unless the density has a maximum there.", "The values leave out spin–orbit coupling."], "values": {"mean_charges_e": {"Pd": -0.19, "B": 0.39, "Bi": 0.58}, "charges_of_unlike_sites_e": {"Pd1": -0.26, "Pd2": -0.16, "Pd3": -0.18}, "mean_basin_volumes_Å3": {"Pd": 17.1, "B": 5.7, "Bi": 20.6}}, "structure": {"cell": {"a": 6.086, "b": 14.43, "c": 4.848, "beta": 120.44}, "sites": [["Pd", "4g", 0, 0.2211, 0], ["Pd", "4i", 0.2266, 0, 0.2875], ["Pd", "8j", 0.2365, 0.1027, 0.7958], ["B", "2c", 0, 0, 0.5], ["Bi", "4h", 0, 0.3309, 0.5]], "relaxed_in": "r²SCAN", "starting_structure": "a calculated one from the Alexandria database"}, "ground_state": {"method": "r²SCAN", "program": "our DFT code", "energy_above_hull_meV_per_atom": 40, "magnetic_order": "none"}, "run_times": {"this_property": ["Our DFT code, r²SCAN single point with Bader charges (11 atoms, 540 k-points): 25 s on 16 vCPUs (AMD EPYC)."]}}